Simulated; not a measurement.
{"material": "HfO2, as a (011) film at -1% biaxial strain", "series": ["HfO2, in a cell of 32 formula units, as a film at -1% strain: the film's plane changes", "Fluorite oxides, in a cell of 32 formula units, as a (011) film at -1% strain: the host changes", "HfO2, in a cell of 32 formula units, as a (011) film: the strain changes"], "method": "Plane-wave PAW DFT in our DFT code, with static nuclei, in a neutral periodic cell of 32 formula units, Hf32O64. Structures were searched with the learned potential PET-MAD, which also proposed the steps, and relaxed on r²SCAN+rVV10's forces at the k-point (¼, ¼, ¼). Values in r²SCAN, PBEsol and LDA are each relaxed again in that functional, on its own lattice, and HSE06's are single points on the r²SCAN+rVV10 structures. Energies, gaps and charges are taken on four k-points that include Γ, after a search for lower electronic states, which also tries spin in the main method, and in the others if the gap is narrow. A gap is between the last filled and the first empty level there, a defect's included. The smooth cutoff is centred at 570 eV, or 510 eV in HSE06. The film is a bulk cell with no surfaces, whose plane is held at this strain from the same composition's stress-free polar phase (positive is tensile). It can stretch and shear out of that plane. The polar phase's long axis is a, its polar and spacer layers alternate along b, and its polar axis is c. Space groups are those of the pure oxides. Each phase was tested for a plateau by relaxing its atoms further, towards 0.001 eV/Å, and then its cell if they moved, and any fall of over 0.5 meV per formula unit was kept. Coordinations are Hoppe's effective ones, with their weighted bond lengths. Each rival phase is clamped to the same plane, in the lowest of the orientations that fit it best. The polar phase has the film's named orientation, and is listed again in its own lowest one, which is the fair match for its rivals. Lattices are in the first one's axes. The other methods keep the main one's orientations, which needn't be their lowest, as the functionals differ in how far they favour a denser one. A phase that wasn't found may last in an orientation that fits less well. Two cells' levels are lined up by the mean electrostatic potential at their O atoms. There is no vibrational, surface or interface energy.", "known_errors": ["The checks against measurements give mean differences, for r²SCAN+rVV10 unless another method is named. Our marks were set beforehand. A value's is in brackets, and changes between compositions or stresses have to be within 50% of their size, with 80% going the right way.", "The polar phase's lattice constants, against measured ones of HfO2 with Ce, Y or Zr and of ZrO2: 0.6% off on 16 values (mark 1%). This met our marks.", "The HSE06 gap, against a film of Hf0.5Zr0.5O2: 6% too high on 1 value (mark 10%). This met our marks.", "The tetragonal phase's energy over the monoclinic's at 0 K, against the heats of that change in hot HfO2 and ZrO2: 28% too high on 2 values (mark 30%); the change is 98% off. This missed our marks.", "Whether the dopants with which one lab found a high remanent polarisation (Y, La, Sr, Ba, Nd, Sm and Er) favour polar over monoclinic HfO2, at 6.25%, more than those with a low one (Al, Ga, In, Mg, Co and Ni): 42 of 42 pairs go the right way. This met our marks. The order within either group wasn't tested.", "Which way HfO2's phases move with more Y, Sr, Ba, Mg or Ce, against experiment: 5 of 6 go the right way. This met our marks. The wrong one is Mg's.", "Other dopants weren't checked, nor the effects of vacancies or strain.", "VASP's r²SCAN+rVV10 differs by 6% on 23 energies (of 36 meV per formula unit on average).", "In undoped crystals, on 33 energies (of 47 meV per formula unit on average), the differences from the RPA are 6% for r²SCAN+rVV10, 33% for r²SCAN, 13% for PBEsol, 35% for LDA and 50% for HSE06.", "A doped cell's stress-free phases are searched twice, the second time harder. So a lower form may remain.", "Another quasi-random arrangement of the dopants changed 84 energies between phases by 24% on average, and 28 meV per formula unit at most."], "doubts": ["Some of these results are doubtful; see the notes after them."], "energy_over_the_polar_phase_meV_per_formula_unit": {"monoclinic (P2₁/c)": {"r²SCAN+rVV10": 14.0, "r²SCAN": -4.7, "PBEsol": 0.4, "LDA": 17.6, "HSE06": -30.3, "methods_agree_on_the_sign": "no"}, "antipolar orthorhombic (Pbca)": {"r²SCAN+rVV10": -22.5, "r²SCAN": -19.2, "PBEsol": -19.2, "LDA": -20.6, "HSE06": -17.5, "methods_agree_on_the_sign": "yes"}, "tetragonal (P4₂/nmc)": {"r²SCAN+rVV10": 63.5, "r²SCAN": 61.7, "PBEsol": 57.2, "LDA": 57.6, "HSE06": 51.0, "methods_agree_on_the_sign": "yes"}, "best-oriented polar": {"r²SCAN+rVV10": 0.0, "r²SCAN": 0.0, "PBEsol": 0.0, "LDA": 0.0, "HSE06": 0.0, "methods_agree_on_the_sign": "too close to tell"}}, "lowest_of_these": {"r²SCAN+rVV10": "antipolar", "r²SCAN": "antipolar", "PBEsol": "antipolar", "LDA": "antipolar", "HSE06": "monoclinic"}, "changes": {"from": "HfO2, as a (011) film at 0% biaxial strain", "the monoclinic (P2₁/c) phase's energy over that of the polar phase in the film's named orientation, in meV per formula unit": {"r²SCAN+rVV10": -51.1, "r²SCAN": -51.3, "PBEsol": -49.9, "LDA": -51.9, "HSE06": -52.4, "methods_agree_on_the_sign": "yes"}, "the antipolar orthorhombic (Pbca) phase's energy over that of the polar phase in the film's named orientation, in meV per formula unit": {"r²SCAN+rVV10": -3.2, "r²SCAN": -3.9, "PBEsol": -2.9, "LDA": -2.3, "HSE06": -3.6, "methods_agree_on_the_sign": "yes"}, "the tetragonal (P4₂/nmc) phase's energy over that of the polar phase in the film's named orientation, in meV per formula unit": {"r²SCAN+rVV10": -21.5, "r²SCAN": -23.3, "PBEsol": -22.4, "LDA": -18.8, "HSE06": -28.5, "methods_agree_on_the_sign": "yes"}, "the best-oriented polar phase's energy over that of the polar phase in the film's named orientation, in meV per formula unit": {"r²SCAN+rVV10": 0.0, "r²SCAN": 0.0, "PBEsol": 0.0, "LDA": 0.0, "HSE06": 0.0, "methods_agree_on_the_sign": "too close to tell"}, "the polar phase's gap, in eV": {"r²SCAN+rVV10": 0.01, "r²SCAN": 0.01, "PBEsol": 0.01, "LDA": 0.02, "HSE06": 0.02, "methods_agree_on_the_sign": "too close to tell"}, "the polar phase's last filled and first empty levels, in eV": {"HSE06": [0.02, 0.03]}}, "phases": {"polar orthorhombic (Pca2₁)": {"search": "PET-MAD relaxed 1 start, of which 1 kept this phase, and r²SCAN+rVV10 refined 1.", "r²SCAN+rVV10": {"a_b_c_A": [5.179, 5.02, 5.037], "angles_deg": [88.9, 90.0, 90.0], "volume_per_cation_site_A3": 32.73, "by_element": {"Hf": {"coordination": 6.8, "bond_A": 2.126, "bader_charge_e": 2.73}, "O": {"coordination": 3.4, "bond_A": 2.124, "bader_charge_e": -1.36}}, "mean_anion_shifts_from_fluorite_A": {"tetragonal_along_a": 0.345, "polar_along_c": 0.292, "antipolar_along_c": 0.288}, "mean_stress_in_the_plane_GPa": -4.1}, "r²SCAN": {"a_b_c_A": [5.194, 5.03, 5.052], "angles_deg": [88.9, 90.0, 90.0]}, "PBEsol": {"a_b_c_A": [5.176, 5.019, 5.036], "angles_deg": [88.9, 90.0, 90.0]}, "LDA": {"a_b_c_A": [5.131, 4.979, 4.991], "angles_deg": [88.9, 90.0, 90.0]}, "gap_eV": {"r²SCAN+rVV10": 4.99, "r²SCAN": 4.99, "PBEsol": 4.39, "LDA": 4.39, "HSE06": 6.16}}, "monoclinic (P2₁/c)": {"search": "PET-MAD relaxed 2 starts, of which 2 kept this phase, and r²SCAN+rVV10 refined 2.", "r²SCAN+rVV10": {"a_b_c_A": [5.179, 5.097, 5.375], "angles_deg": [84.5, 90.0, 90.0], "volume_per_cation_site_A3": 35.3, "by_element": {"Hf": {"coordination": 6.4, "bond_A": 2.131, "bader_charge_e": 2.73}, "O": {"coordination": 3.3, "bond_A": 2.134, "bader_charge_e": -1.37}}, "mean_stress_in_the_plane_GPa": 7.9}, "r²SCAN": {"a_b_c_A": [5.194, 5.108, 5.391], "angles_deg": [84.5, 90.0, 90.0]}, "PBEsol": {"a_b_c_A": [5.176, 5.097, 5.374], "angles_deg": [84.5, 90.0, 90.0]}, "LDA": {"a_b_c_A": [5.131, 5.057, 5.323], "angles_deg": [84.5, 90.0, 90.0]}, "gap_eV": {"r²SCAN+rVV10": 4.84, "r²SCAN": 4.86, "PBEsol": 4.23, "LDA": 4.19, "HSE06": 5.97}, "last_filled_and_first_empty_levels'_shifts_from_the_polar_phase_eV": {"HSE06": [-0.07, -0.26]}}, "antipolar orthorhombic (Pbca)": {"search": "PET-MAD relaxed 2 starts, of which 2 kept this phase, and r²SCAN+rVV10 refined 2.", "r²SCAN+rVV10": {"a_b_c_A": [5.179, 4.992, 5.043], "angles_deg": [89.2, 90.0, 90.0], "volume_per_cation_site_A3": 32.59, "by_element": {"Hf": {"coordination": 6.9, "bond_A": 2.128, "bader_charge_e": 2.73}, "O": {"coordination": 3.5, "bond_A": 2.126, "bader_charge_e": -1.36}}, "mean_stress_in_the_plane_GPa": -3.5}, "r²SCAN": {"a_b_c_A": [5.194, 5.005, 5.056], "angles_deg": [89.2, 90.0, 90.0]}, "PBEsol": {"a_b_c_A": [5.176, 4.992, 5.041], "angles_deg": [89.1, 90.0, 90.0]}, "LDA": {"a_b_c_A": [5.131, 4.953, 4.998], "angles_deg": [89.1, 90.0, 90.0]}, "gap_eV": {"r²SCAN+rVV10": 4.93, "r²SCAN": 4.91, "PBEsol": 4.32, "LDA": 4.31, "HSE06": 6.1}, "last_filled_and_first_empty_levels'_shifts_from_the_polar_phase_eV": {"HSE06": [-0.14, -0.2]}}, "tetragonal (P4₂/nmc)": {"search": "PET-MAD relaxed 3 starts, of which 1 kept this phase, and r²SCAN+rVV10 refined 1.", "r²SCAN+rVV10": {"a_b_c_A": [5.179, 5.094, 5.094], "angles_deg": [87.5, 90.0, 90.0], "volume_per_cation_site_A3": 33.56, "by_element": {"Hf": {"coordination": 6.4, "bond_A": 2.127, "bader_charge_e": 2.73}, "O": {"coordination": 3.2, "bond_A": 2.129, "bader_charge_e": -1.37}}, "mean_stress_in_the_plane_GPa": 3.5}, "r²SCAN": {"a_b_c_A": [5.194, 5.104, 5.104], "angles_deg": [87.6, 90.0, 90.0]}, "PBEsol": {"a_b_c_A": [5.176, 5.093, 5.093], "angles_deg": [87.5, 90.0, 90.0]}, "LDA": {"a_b_c_A": [5.131, 5.053, 5.052], "angles_deg": [87.4, 90.0, 90.0]}, "gap_eV": {"r²SCAN+rVV10": 4.63, "r²SCAN": 4.66, "PBEsol": 4.05, "LDA": 4.03, "HSE06": 5.8}, "last_filled_and_first_empty_levels'_shifts_from_the_polar_phase_eV": {"HSE06": [-0.11, -0.47]}}, "non-polar orthorhombic (Pbcn)": {"search": "PET-MAD relaxed 2 starts, of which 0 kept this phase, and r²SCAN+rVV10 refined 1.", "not_found": "In r²SCAN+rVV10 it relaxed to a structure nearer to the monoclinic phase. It ended 0.07 Å rms from the pure monoclinic phase, with 0 atoms over 0.7 Å from its sites, and 15% of the way to the Pbcn phase. That end lies at +13.9 meV per formula unit from the polar phase."}, "best-oriented polar": {"search": "PET-MAD relaxed 2 starts, of which 2 kept this phase, and r²SCAN+rVV10 refined 2.", "r²SCAN+rVV10": {"a_b_c_A": [5.179, 5.02, 5.037], "angles_deg": [88.9, 90.0, 90.0], "volume_per_cation_site_A3": 32.73, "by_element": {"Hf": {"coordination": 6.8, "bond_A": 2.126, "bader_charge_e": 2.73}, "O": {"coordination": 3.4, "bond_A": 2.124, "bader_charge_e": -1.36}}, "mean_stress_in_the_plane_GPa": -4.1}, "r²SCAN": {"a_b_c_A": [5.194, 5.03, 5.052], "angles_deg": [88.9, 90.0, 90.0]}, "PBEsol": {"a_b_c_A": [5.176, 5.019, 5.036], "angles_deg": [88.9, 90.0, 90.0]}, "LDA": {"a_b_c_A": [5.131, 4.979, 4.991], "angles_deg": [88.9, 90.0, 90.0]}, "gap_eV": {"r²SCAN+rVV10": 4.99, "r²SCAN": 4.99, "PBEsol": 4.39, "LDA": 4.39, "HSE06": 6.16}, "last_filled_and_first_empty_levels'_shifts_from_the_polar_phase_eV": {"HSE06": [0.0, 0.0]}}}, "r²SCAN+rVV10_structure_of_the_polar_phase": {"cell_A": [[10.357, 0.0, 0.0], [0.0, 10.039, 0.087], [0.0, 0.102, 10.073]], "fractional_positions": {"Hf": "0.0158 0.0089 0.0005; 0.0158 0.0089 0.5005; 0.9836 0.2411 0.2495; 0.9836 0.2411 0.7495; 0.0158 0.5089 0.0005; 0.0158 0.5089 0.5005; 0.9836 0.7411 0.2495; 0.9836 0.7411 0.7495; 0.2342 0.0088 0.2505; 0.2342 0.0088 0.7505; 0.2664 0.2412 0.9995; 0.2664 0.2412 0.4995; 0.2342 0.5088 0.2505; 0.2342 0.5088 0.7505; 0.2664 0.7412 0.9995; 0.2664 0.7412 0.4995; 0.5158 0.0089 0.0005; 0.5158 0.0089 0.5005; 0.4836 0.2411 0.2495; 0.4836 0.2411 0.7495; 0.5158 0.5089 0.0005; 0.5158 0.5089 0.5005; 0.4836 0.7411 0.2495; 0.4836 0.7411 0.7495; 0.7342 0.0088 0.2505; 0.7342 0.0088 0.7505; 0.7664 0.2412 0.9995; 0.7664 0.2412 0.4995; 0.7342 0.5088 0.2505; 0.7342 0.5088 0.7505; 0.7664 0.7412 0.9995; 0.7664 0.7412 0.4995", "O": "0.1314 0.1464 0.1253; 0.1186 0.1464 0.3753; 0.1314 0.1464 0.6253; 0.1186 0.1464 0.8753; 0.0654 0.4126 0.1833; 0.1845 0.4126 0.4333; 0.0654 0.4126 0.6833; 0.1845 0.4126 0.9333; 0.1314 0.6464 0.1253; 0.1186 0.6464 0.3753; 0.1314 0.6464 0.6253; 0.1186 0.6464 0.8753; 0.0654 0.9126 0.1833; 0.1845 0.9126 0.4333; 0.0654 0.9126 0.6833; 0.1845 0.9126 0.9333; 0.3819 0.1050 0.1256; 0.3680 0.1050 0.3756; 0.3820 0.1050 0.6256; 0.3680 0.1050 0.8756; 0.3147 0.3389 0.1819; 0.4353 0.3389 0.4319; 0.3147 0.3389 0.6819; 0.4353 0.3389 0.9319; 0.3819 0.6050 0.1256; 0.3680 0.6050 0.3756; 0.3820 0.6050 0.6256; 0.3680 0.6050 0.8756; 0.3147 0.8389 0.1819; 0.4353 0.8389 0.4319; 0.3147 0.8389 0.6819; 0.4353 0.8389 0.9319; 0.6314 0.1464 0.1253; 0.6186 0.1464 0.3753; 0.6314 0.1464 0.6253; 0.6186 0.1464 0.8753; 0.5654 0.4126 0.1833; 0.6845 0.4126 0.4333; 0.5654 0.4126 0.6833; 0.6845 0.4126 0.9333; 0.6314 0.6464 0.1253; 0.6186 0.6464 0.3753; 0.6314 0.6464 0.6253; 0.6186 0.6464 0.8753; 0.5654 0.9126 0.1833; 0.6845 0.9126 0.4333; 0.5654 0.9126 0.6833; 0.6845 0.9126 0.9333; 0.8820 0.1050 0.1256; 0.8680 0.1050 0.3756; 0.8819 0.1050 0.6256; 0.8680 0.1050 0.8756; 0.8147 0.3389 0.1819; 0.9353 0.3389 0.4319; 0.8147 0.3389 0.6819; 0.9353 0.3389 0.9319; 0.8820 0.6050 0.1256; 0.8680 0.6050 0.3756; 0.8819 0.6050 0.6256; 0.8680 0.6050 0.8756; 0.8147 0.8389 0.1819; 0.9353 0.8389 0.4319; 0.8147 0.8389 0.6819; 0.9353 0.8389 0.9319"}}, "notes_on_the_results": {"doubts": ["The cell that is listed as tetragonal is so only on average. It has distorted with the cell's own period, and only 0% of the Hf and Zr that could have eight bonds keep them. An undistorted tetragonal phase would lie higher."]}, "run_times": ["one phase's search with PET-MAD, and its r²SCAN+rVV10 relaxations in our DFT code, 5 runs (96 atoms): 79 to 106 s each on 4 vCPUs (AMD EPYC).", "tighter r²SCAN+rVV10 relaxations of the phases in our DFT code, 6 runs (96 atoms): 50 to 120 s each on 8 vCPUs (AMD EPYC, Intel Xeon).", "one phase's r²SCAN+rVV10 relaxations in our DFT code as a clamped film, with starts and steps from PET-MAD, 6 runs (96 atoms): 140 to 319 s each on 8 vCPUs (AMD EPYC, Intel Xeon).", "r²SCAN+rVV10 single points in our DFT code, with a search for lower electronic states and Bader charges (96 atoms): 2,585 s on 8 vCPUs (AMD EPYC).", "the phases, bands and saddle relaxed again in r²SCAN, in our DFT code, with steps from PET-MAD (96 atoms): 6,170 s on 8 vCPUs (Intel Xeon).", "tighter r²SCAN relaxations of the phases in our DFT code (96 atoms): 283 s on 8 vCPUs (AMD EPYC).", "r²SCAN single points in our DFT code, with a search for lower electronic states (96 atoms): 1,480 s on 8 vCPUs (Intel Xeon).", "the phases, bands and saddle relaxed again in PBEsol, in our DFT code, with steps from PET-MAD (96 atoms): 3,627 s on 8 vCPUs (Intel Xeon).", "tighter PBEsol relaxations of the phases in our DFT code (96 atoms): 273 s on 8 vCPUs (AMD EPYC).", "PBEsol single points in our DFT code, with a search for lower electronic states (96 atoms): 1,070 s on 8 vCPUs (Intel Xeon).", "the phases, bands and saddle relaxed again in LDA, in our DFT code, with steps from PET-MAD (96 atoms): 6,402 s on 8 vCPUs (Intel Xeon).", "tighter LDA relaxations of the phases in our DFT code (96 atoms): 251 s on 8 vCPUs (Intel Xeon).", "LDA single points in our DFT code, with a search for lower electronic states (96 atoms): 480 s on 8 vCPUs (Intel Xeon).", "HSE06 single points in our DFT code, with a search for lower electronic states (96 atoms): 3,358 s on 16 vCPUs (Intel Xeon)."]}